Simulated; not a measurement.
{"formula": "AlSiP", "space_group": "P3m1", "property": "point defect", "of": {"defect": "interstitial H"}, "method": {"name": "r²SCAN supercell at one k-point, searched from several starting structures in PBEsol, corrected for its size, and set against HSE06's band edges", "program": "VASP 6.6.1, with our DFT code for the band edges and the permittivity, and pydefect 0.10.1 for the correction", "known_error": "Hydrogen's levels were 0.07 eV from measured ones on average in eight semiconductors; formation energies were 0.5 eV off for Schottky and Frenkel pairs, nearly all in halides, and a like calculation of neutral oxygen vacancies was 0.8 eV off."}, "notes": ["Charges from +1 to −1 were calculated, in a supercell of 54 atoms whose images lie 11.6 Å apart. There, at one mean-value k-point, away from Γ, VASP relaxed 15 defect structures with PBEsol, and then, with r²SCAN, the best at each charge that the defect held. A relaxation stops, often at its first step in the second functional, once it is predicted to gain under 4 meV more in the first or 8 meV in the second, and that gain is counted. One that runs out of steps may have up to 50 meV left. The size correction (after Kumagai and Oba) uses a static permittivity of 10.3 to 10.5 by axis.", "H₂ is taken as no richer than at 1000 K and 1 bar, and all else is at 0 K.", "Only its likeliest places were calculated, so a lower one may have been missed. Only the nearest neighbours are listed, so longer bonds may be left out.", "The remaining notes are on the crystal's structure and ground state.", "The gap in r²SCAN is typically 20 to 30% too narrow, by our tests."], "values": {"host_band_gap_eV": 1.65, "stable_charges": [1, -1], "transition_levels": [{"charges": "+1/-1", "above_valence_band_eV": 1.2, "below_conduction_band_eV": 0.46}], "formation_energy_with_fermi_level_at_valence_band_top_eV": {"+1": 0.46, "-1": 2.85}, "formation_energy_with_fermi_level_in_mid_gap_eV": 1.28, "growth_for_these_energies": {"favours_the_defect": "most", "chemical_potentials_from_elements_at_0_K_eV": {"H": -0.71}, "in_equilibrium_with": ["H₂ gas at 1000 K and 1 bar"]}}, "structure": {"cell": {"a": 3.865, "c": 9.527}, "sites": [["Al", "1a", 0, 0, 0], ["Al", "1b", "1/3", "2/3", 0.3331], ["Si", "1a", 0, 0, 0.7401], ["Si", "1c", "2/3", "1/3", 0.6586], ["P", "1b", "1/3", "2/3", 0.0863], ["P", "1c", "2/3", "1/3", 0.4181]], "relaxed_in": "r²SCAN", "starting_structure": "a calculated one from the Alexandria database"}, "ground_state": {"method": "r²SCAN", "program": "our DFT code", "energy_above_hull_meV_per_atom": 58, "magnetic_order": "none"}, "notes_on_the_results": {"notes": ["Aligned by the mean electrostatic potential, HSE06's valence-band top lies 0.30 eV below r²SCAN's, and its conduction-band bottom 0.05 eV above r²SCAN's, whose gap is 1.30 eV with the supercell's settings. Unless it is said below, a deep level stays put while those edges move, so its depth changes by that edge's shift.", "The level (+1/−1) takes more than one electron at once (negative U), and there the charge 0 lies 0.41 eV higher by a hydrogen-like estimate.", "At a charge of +1, it has 1 Si at 1.51 Å and 1 Al at 1.73 Å. At a charge of −1, it has 3 Al at 1.90 to 2.18 Å."]}, "run_times": {"this_property": ["Our DFT code, r²SCAN single point (6 atoms, 72 k-points): 5 s on 4 vCPUs (AMD EPYC).", "Our DFT code, HSE06 single point with band energies (6 atoms, 144 k-points, bands at 1 k-point): 23 s on 16 vCPUs (AMD EPYC).", "Our DFT code, r²SCAN single point with band energies (6 atoms, 144 k-points, bands at 4 k-points): 4 s on 4 vCPUs (AMD EPYC).", "Our DFT code, r²SCAN DFPT Γ-point phonons, permittivity and Born charges with their ground state (6 atoms, 144 k-points, 576-point k-mesh for the density and further k-points of its own for the field's response): 17 s on 16 vCPUs (AMD EPYC).", "pydefect, finite-size charge corrections, 15 runs: 2 to 3 s each on 4 vCPUs (AMD EPYC), summing to 33 s.", "Its runs, timed or not, include those on the perfect crystal, and any on an element, but not those behind its hull of competing phases."]}}